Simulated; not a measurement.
{"formula": "V3S4", "space_group": "P6_3/m", "property": "shifts of the vibrations at Γ with pressure", "method": {"name": "harmonic modes at Γ, from force constants by displacements in r²SCAN, in cells with 2% less and more volume, with the shape and atoms relaxed, in the same magnetic order", "program": "The DFT code, with our own scripts for the modes and their slopes", "known_error": "In our only test on a metal, Sb, the slope was nearly twice the measured one, while in 14 insulators without moments, half of 62 measured slopes, all under 10 cm⁻¹ per GPa, were met within 0.4."}, "notes": ["A Grüneisen parameter is −d ln ν/d ln V, and a slope is that times the frequency over the bulk modulus, both at zero pressure and 0 K.", "In our tests, two codes' Grüneisen parameters differed by up to 0.15 for lines above 170 cm⁻¹, and mostly by up to 0.4 for those from 90 to 150, and none under 90 was compared. For a line near 90 cm⁻¹ that pressure softens fast, they were −5.9 and −4.4.", "In our tests on 20 non-magnetic metals in r²SCAN, 1.5 times the k-points along each axis changed the highest line's Grüneisen parameter by 3% or less in 18, and by 10 and 14% in the other two.", "The magnetic order lowers the symmetry, and so splits some lines. Their means are given.", "The k-points can move a metal's low modes far: in our tests a denser mesh raised one by half in one metal, and made a large imaginary one real in another.", "The remaining notes are on the crystal's structure and ground state.", "A real form can lie above another if it is made at high pressure or temperature. DFT can also misrank two forms, as r²SCAN puts rutile above anatase, and hcp Co above bcc.", "r²SCAN can give a metal moments that are too large, or that the real one lacks, and can choose the wrong order.", "r²SCAN's large moments on V made several metals' volumes over 5% too large in our tests."], "caution": "Some of these results are doubtful; see the notes after them.", "values": {"highest_mode_slope_cm-1_per_GPa": 5.6, "highest_mode_gruneisen_parameter": 0.86, "least_gruneisen_parameter_of_modes_from_50_cm-1": 0.58, "modes": [{"frequency_cm-1": 99, "symmetry": "Bu", "allowed_in": "neither Raman nor infrared", "gruneisen_parameter": 1.0, "slope_cm-1_per_GPa": 1.7, "kinetic_energy_and_motion": "V 55%, S 45%"}, {"frequency_cm-1": 139, "symmetry": "E2u", "allowed_in": "neither Raman nor infrared", "gruneisen_parameter": 1.5, "slope_cm-1_per_GPa": 3.6, "kinetic_energy_and_motion": "V 62%, S 38%"}, {"frequency_cm-1": 142, "symmetry": "E1u", "allowed_in": "infrared", "gruneisen_parameter": 1.7, "slope_cm-1_per_GPa": 4.2, "kinetic_energy_and_motion": "V 69%, S 31%"}, {"frequency_cm-1": 149, "symmetry": "E2g", "allowed_in": "Raman", "gruneisen_parameter": 1.3, "slope_cm-1_per_GPa": 3.3, "kinetic_energy_and_motion": "V 62%, S 38%"}, {"frequency_cm-1": 155, "symmetry": "Bg", "allowed_in": "neither Raman nor infrared", "gruneisen_parameter": 1.1, "slope_cm-1_per_GPa": 3.0, "kinetic_energy_and_motion": "V 71%, S 29%"}, {"frequency_cm-1": 169, "symmetry": "E1g", "allowed_in": "Raman", "gruneisen_parameter": 1.3, "slope_cm-1_per_GPa": 3.9, "kinetic_energy_and_motion": "V 60%, S 40%"}, {"frequency_cm-1": 172, "symmetry": "Ag", "allowed_in": "Raman", "gruneisen_parameter": 1.27, "slope_cm-1_per_GPa": 3.8, "kinetic_energy_and_motion": "V 82%, S 18%"}, {"frequency_cm-1": 172, "symmetry": "Bu", "allowed_in": "neither Raman nor infrared", "gruneisen_parameter": 1.47, "slope_cm-1_per_GPa": 4.5, "kinetic_energy_and_motion": "V 92%"}, {"frequency_cm-1": 190, "symmetry": "E2g", "allowed_in": "Raman", "gruneisen_parameter": 0.9, "slope_cm-1_per_GPa": 3.0, "kinetic_energy_and_motion": "V 67%, S 33%"}, {"frequency_cm-1": 209, "symmetry": "Ag", "allowed_in": "Raman", "gruneisen_parameter": 1.4, "slope_cm-1_per_GPa": 5.1, "kinetic_energy_and_motion": "V 76%, S 24%"}, {"frequency_cm-1": 280, "symmetry": "Bg", "allowed_in": "neither Raman nor infrared", "gruneisen_parameter": 1.23, "slope_cm-1_per_GPa": 6.0, "kinetic_energy_and_motion": "S 99%; stretches V–S"}, {"frequency_cm-1": 288, "symmetry": "Bu", "allowed_in": "neither Raman nor infrared", "gruneisen_parameter": 0.84, "slope_cm-1_per_GPa": 4.2, "kinetic_energy_and_motion": "S 82%, V 18%"}, {"frequency_cm-1": 295, "symmetry": "Ag", "allowed_in": "Raman", "gruneisen_parameter": 0.58, "slope_cm-1_per_GPa": 3.0, "kinetic_energy_and_motion": "S 88%"}, {"frequency_cm-1": 299, "symmetry": "E2g", "allowed_in": "Raman", "gruneisen_parameter": 0.68, "slope_cm-1_per_GPa": 3.6, "kinetic_energy_and_motion": "S 63%, V 37%; stretches V–S"}, {"frequency_cm-1": 304, "symmetry": "E1u", "allowed_in": "infrared", "gruneisen_parameter": 1.02, "slope_cm-1_per_GPa": 5.4, "kinetic_energy_and_motion": "S 69%, V 31%; stretches V–S"}, {"frequency_cm-1": 305, "symmetry": "Au", "allowed_in": "infrared", "gruneisen_parameter": 1.36, "slope_cm-1_per_GPa": 7.3, "kinetic_energy_and_motion": "S 100%; stretches V–S"}, {"frequency_cm-1": 321, "symmetry": "E2u", "allowed_in": "neither Raman nor infrared", "gruneisen_parameter": 0.95, "slope_cm-1_per_GPa": 5.3, "kinetic_energy_and_motion": "S 62%, V 38%; stretches V–S"}, {"frequency_cm-1": 323, "symmetry": "E1g", "allowed_in": "Raman", "gruneisen_parameter": 0.88, "slope_cm-1_per_GPa": 5.0, "kinetic_energy_and_motion": "S 60%, V 40%; stretches V–S"}, {"frequency_cm-1": 323, "symmetry": "E2g", "allowed_in": "Raman", "gruneisen_parameter": 1.12, "slope_cm-1_per_GPa": 6.3, "kinetic_energy_and_motion": "S 89%; stretches V–S"}, {"frequency_cm-1": 330, "symmetry": "Au", "allowed_in": "infrared", "gruneisen_parameter": 1.12, "slope_cm-1_per_GPa": 6.5, "kinetic_energy_and_motion": "S 54%, V 46%; stretches V–S"}, {"frequency_cm-1": 332, "symmetry": "E1u", "allowed_in": "infrared", "gruneisen_parameter": 0.96, "slope_cm-1_per_GPa": 5.6, "kinetic_energy_and_motion": "S 89%; stretches V–S"}, {"frequency_cm-1": 336, "symmetry": "Bg", "allowed_in": "neither Raman nor infrared", "gruneisen_parameter": 1.27, "slope_cm-1_per_GPa": 7.5, "kinetic_energy_and_motion": "S 72%, V 28%; stretches V–S"}, {"frequency_cm-1": 353, "symmetry": "Ag", "allowed_in": "Raman", "gruneisen_parameter": 0.8, "slope_cm-1_per_GPa": 4.9, "kinetic_energy_and_motion": "S 69%, V 31%; stretches V–S"}, {"frequency_cm-1": 359, "symmetry": "E2g", "allowed_in": "Raman", "gruneisen_parameter": 1.04, "slope_cm-1_per_GPa": 6.5, "kinetic_energy_and_motion": "S 77%, V 23%; stretches V–S"}, {"frequency_cm-1": 375, "symmetry": "Bu", "allowed_in": "neither Raman nor infrared", "gruneisen_parameter": 1.2, "slope_cm-1_per_GPa": 7.9, "kinetic_energy_and_motion": "S 66%, V 34%; stretches V–S"}, {"frequency_cm-1": 375, "symmetry": "E1u", "allowed_in": "infrared", "gruneisen_parameter": 0.86, "slope_cm-1_per_GPa": 5.6, "kinetic_energy_and_motion": "S 66%, V 34%; stretches V–S"}], "bulk_modulus_GPa": 57, "percent_change_of_axes_for_1_percent_of_volume": {"a": 0.36, "c": 0.28}}, "structure": {"cell": {"a": 9.297, "c": 3.442}, "sites": [["V", "6h", 0.4857, 0.1306, 0.25], ["S", "2c", "1/3", "2/3", 0.25], ["S", "6h", 0.3551, 0.3091, 0.25]], "relaxed_in": "r²SCAN", "starting_structure": "a measured one from the Crystallography Open Database"}, "ground_state": {"method": "r²SCAN", "program": "dft", "energy_above_hull_meV_per_atom": 47, "magnetic_order": "antiferromagnetic"}, "notes_on_the_results": {"notes": ["In frozen waves, with the same functional and other k-points, the mode nearest to the one at 99 cm⁻¹ lies at 85, so that frequency is doubtful.", "If it's really a metal, free electrons largely hide the infrared lines.", "A separate calculation of its harmonic spectrum, by frozen waves, found no imaginary mode at its own wavevectors.", "The remaining notes are on the crystal's structure and ground state.", "Its volume ends 8% larger than in the measured structure from which it began, which is beyond the usual error.", "The crystal lies 47 meV per atom above another structure of this formula, a measured one (COD 1537894) in space group C2/m.", "A non-collinear magnetic order, of which none was calculated, is likely to be lower.", "In its magnetic order, a distortion strains the crystal by up to 0.8% and shifts atoms by up to 0.04 Å, which is averaged out in the structure that is given.", "The ground state's bands, in r²SCAN, touch or overlap only slightly, and that functional can close a real gap."]}, "run_times": {"this_property": ["r²SCAN relaxation in a fixed cell, 9 runs (28 atoms, 175 k-points, spin-polarised): from 94 s (2 steps) to 4.2 min (5 steps) on 16 vCPUs (AMD EPYC), summing to 26 min.", "r²SCAN finite-difference Γ-point phonons with their ground state, 3 runs (28 atoms, 175 k-points, spin-polarised): 4.6 to 5.1 h each on 16 vCPUs (AMD EPYC), summing to 15 h.", "Together these used 239 vCPU-hours."]}}